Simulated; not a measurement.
{"formula": "AcHTe", "space_group": "P-6m2", "property": "band gap", "method": {"name": "HSE06, without phonons or spin–orbit coupling, but for the values that name the coupling", "program": "dft", "known_error": "In our tests on 150 semiconductors to which it gave 1 to 4 eV, HSE06 missed the measured gap by 0.3 eV on average, and was up to about 1 eV too narrow in ionic ones."}, "notes": ["The change that spin–orbit coupling makes to the gap is from HSE06 made self-consistent with it.", "In our tests on 16 gaps under 4 eV, HSE06 with the coupling was 0.2 eV narrower than measured on average, and it can be 1 eV narrower in an ionic crystal."], "structure": {"cell": {"a": 4.383, "c": 4.573}, "sites": [["Ac", "1a", 0, 0, 0], ["H", "1c", "1/3", "2/3", 0], ["Te", "1f", "2/3", "1/3", 0.5]], "relaxed_in": "r²SCAN+rVV10", "starting_structure": "a calculated one from the Alexandria database"}, "values": {"band_gap_eV": 2.76, "gap_type": "indirect", "valence_top_at": "A", "conduction_bottom_at": "Γ", "least_direct_gap_eV": 2.96, "least_direct_gap_at": "Γ", "band_gap_with_spin_orbit_eV": 2.56, "least_direct_gap_with_spin_orbit_eV": 2.66}, "ground_state": {"method": "r²SCAN+rVV10", "program": "dft", "energy_above_hull_meV_per_atom": 0, "band_gap_eV": 2.49, "band_gap_with_spin_orbit_eV": 2.3, "magnetic_order": "none"}, "run_times": {"this_property": ["HSE06 single point with band energies, 2 runs (3 atoms): 4 s (4×4×4 k-mesh, bands at 1 k-point) and 12 s (135 k-points, bands at 4 k-points) on 16 vCPUs.", "HSE06+SOC single point with band energies (3 atoms, 4×4×4 k-mesh, bands at 1 k-point): 86 s on 16 vCPUs (AMD EPYC).", "Together these used 27 vCPU-minutes."]}}